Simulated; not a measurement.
{"title": "A matched pair for the selective deposition of P-doped Si: PH₂(tBu), with no inhibitor, on bare Si and on dried SiO₂", "precursor": "PH₂(tBu) [(tert-butyl)phosphine]", "series": ["Selective deposition: each precursor, with no inhibitor, on two surfaces. The first is bare Si(100), with buckled dimers (p(2×2)), and the second is dried amorphous SiO₂, with strained, exposed Si and 1.4 free OH per nm²", "Selective deposition: PH₂(tBu) [(tert-butyl)phosphine], with no inhibitor, on two surfaces. The first is bare Si(100), with buckled dimers (p(2×2)), and the second is each member in turn"], "method": "Plane-wave PAW DFT, on periodic slabs. Learned potentials quenched any glass and proposed the poses and paths, and r²SCAN+rVV10 refined the lowest, so it gives the structures, bond lengths and charges. The other functionals' energies are single points on those structures, with hybrids only where the slab has a gap. A lower pose or path may exist, and only a few sorts of first reaction were searched.", "known_errors": "Such calculations failed our test of whether they predict a measured selectivity. A kinetic rule, which we fixed beforehand, turned their energies into a call of growth on one surface, on the other, or with no selectivity. It was right for 22 of 50 published cases (44%), where always saying “no selectivity” is right for 25. Of the 25 selective cases it got 6 and had 3 backwards, and it called 9 of the other 25 selective. Where all the functionals agreed it was right for 19 of 38. On 24 further cases it got 11, as does that same guess. This tests the slabs, the energies and that rule together, and says nothing of any one energy's accuracy. The simpler comparisons of rates that are given here weren't tested themselves, and neither they nor the methods' agreement should be read as a forecast of whether or where a film grows. Each surface is one small, ideal patch, which is taken to stay as it is. A rate is that of the most reactive site that was found, however scarce, so a face with few such sites can seem as reactive as one with many. Steps, grain boundaries, dirt, later reactions, the precursor's decomposition in the gas and the growth of nuclei are left out, so a ratio of first steps' rates isn't a film's selectivity. This method's transition states missed our check against measurements: r²SCAN+rVV10 put 18 of 19, mostly of small molecules on silicon and metals, lower against the gas than experiments do, and was off by 0.38 eV on average (76% of their mean size, or 3.7 decades in a rate at 250 °C), and rev-vdW-DF2 by 0.30 eV (59%). A second check judged r²SCAN+rVV10's mean errors by pass marks that we fixed beforehand. Its measurements are mostly of small molecules, and its desorptions mostly of weakly bound ones, near 200 K. The 55 free-energy barriers to desorption from metals were 22% off, mostly too high, which passes, but is no better than guessing one value for all (rev-vdW-DF2 was 30% off, mostly too low, and misses). Without Au and Ag r²SCAN+rVV10's error is 32%, which would miss. The 31 on bare oxides and graphite were 18% off, which passes (rev-vdW-DF2 was 29% off, and misses). The 20 prefactors of desorption were 1.5 decades off, mostly too high, which only just passes, but is no better than guessing one value for all. The 16 free-energy barriers to a first reaction on metals were 26% off, mostly too low, which misses (rev-vdW-DF2 was 26% off, mostly too low, and misses). The 14 free-energy barriers to a layer's decomposition on metals were 51% off, mostly too high, which misses, and is no better than guessing one value for all (rev-vdW-DF2 was 50% off, and misses). The worst was four times too high, in a perfect layer that left its fragments no free site, and 3 more layers gave no value. The 10 chances that a precursor reacts at a collision were 4.2 decades off, too high in 8, which misses, and is no better than guessing one value for all (rev-vdW-DF2 was 4.0 decades off, too high in 8, and misses). About half of those references are our estimates from the dose that saturates a face, whereas the calculation is for its best site. The 12 chances that H₂ or CH₄ reacts at a collision with a metal were 1.6 decades off, too high in 12, which passes (rev-vdW-DF2 was 1.0 decades off, too high in 10, and passes). The 43 full layers' densities were 27% off, which misses. On metals the outcome was right for 42 of 43 molecules that react on heating, and 18 of 27 that leave whole, which misses. Another 5 of its slowest cases hadn't ended. No rate was checked for a precursor of Mo, Ru or Hf, on a native oxide, or for any precursor on a layer. The dried SiO₂ slab isn't in its lowest form. The values here count from the slab as it was prepared, unless they say otherwise. ", "definitions": "Energies are electronic ones, in eV, with no zero-point term. A binding energy, a top and a reaction energy count from the surface and the molecule apart, and are negative where they lie lower. A reaction's top is its highest saddle, or what stands in for one, and its products may lie higher still. Its barrier is that top above the whole molecule's bound state, as it's given. No barrier was searched between that state and the gas or a path's start, so the desorption barrier is taken as the binding's size. A reaction's values are those of the site where its path was followed, and its product may lie lower at another. A table of the fastest reaction's rates takes each method's own fastest at each temperature. A star marks what is bound to the surface, and ·H a molecule or ligand that has taken up a hydrogen.", "rates": {"about": "Rates are by transition-state theory, from each named method's energies on r²SCAN+rVV10's structures, with a value for each temperature. The spread is the range of the methods' logarithms. rev-vdW-DF2 and optB88-vdW are close kin, so their agreement shows little. Gases are ideal, with their translation, rigid rotation, symmetry number and spin. Calculated vibrations are r²SCAN+rVV10's harmonic ones, of the whole molecule and of the surface's light atoms that it engages. A small imaginary one counts as real, and any under 50 cm⁻¹ is raised to that. Estimated vibrations come from a rule of ours, which turns a gas's rigid motions into soft vibrations and is fitted to calculated ones, so their prefactors are only typical ones. On 919 calculated states, most of them outside that fit, it misses the free energy's thermal part by 12% on average (about 13-fold in a rate at 280 °C), and by far more with bulky ligands, so it's shifted to match a like calculated state where there is one. Every site is taken to cover 0.2 nm², to match the calculated one, to ignore its neighbours and to trap each molecule that strikes it while it's empty. Desorption follows from that by detailed balance. “At once” marks a constant over kT/h, about 10¹³ s⁻¹, where this theory fails and no spread is given. A reaction's rate is how fast an unreacted site is converted for good, if that were its only reaction. A product can fall back until its by-product leaves, or until a further step uses it up, which is assumed to take a second. Only the time that a site spends unreacted is counted, so a rate can exceed that step's. The rate includes the wait for a molecule, so it can't exceed the collisions, and methods that all reach that limit may still differ on the barrier. Tunnelling, other conformers and a weakly bound molecule's free gliding are left out, so the spread isn't the whole error. These are single steps on an ideal face, and not rates of growth.", "celsius": [400, 500, 600], "pressures_Pa": {"precursor": 10}}, "surfaces": {"bare Si": {"is": "bare Si(100), with buckled dimers (p(2×2))", "note": "The p(2×2) buckling stands in for the real face's closely related c(4×2).", "slab's_band_edges_from_the_vacuum_eV": {"r²SCAN+rVV10": {"highest_filled": -5.35, "lowest_empty": -4.9}, "HSE06-D3(BJ)": {"highest_filled": -5.51, "lowest_empty": -4.7}}}, "dried SiO₂": {"is": "dried amorphous SiO₂, with strained, exposed Si and 1.4 free OH per nm²", "note": "This is one patch of 1.5 nm² of one glass, whose sites differ from each other and from other patches'. It has strained small rings, and hollows about 5 Å deep. Its two silanols are a vicinal pair, with no hydrogen bond. One top Si is strongly flattened, and may be unusually reactive.", "slab's_band_edges_from_the_vacuum_eV": {"r²SCAN+rVV10": {"highest_filled": -8.0, "lowest_empty": -2.2}, "HSE06-D3(BJ)": {"highest_filled": -8.93, "lowest_empty": -2.02}}}}, "precursor_on_the_clean_surfaces": {"bare Si": {"cell": "1.18 nm², 72 atoms before the gas, 2×2 k-points and 510 eV", "doubts": ["Scissions were searched for within a row of dimers. One across the trough between two rows is given only if a pose fell that way, and its top might be lower, as one molecule's was by 0.25 eV."], "whole_molecule": {"held_by": "1 bond between its P and the face's Si", "shortest_distances_Å": {"its P to the face's Si": 2.29}, "binding_energy_eV": {"r²SCAN+rVV10": -1.79, "rev-vdW-DF2": -1.61, "optB88-vdW": -1.69, "HSE06-D3(BJ)": -2.0, "spread": "0.39 eV (22%)"}, "vibrations": "calculated", "desorption": {"log10_prefactor_per_second_at_500_C": 16.9, "log10_rate_constant_per_second": {"r²SCAN+rVV10": [4.7, 6.3, 7.5], "rev-vdW-DF2": [6.1, 7.5, 8.6], "optB88-vdW": [5.5, 7.0, 8.1], "HSE06-D3(BJ)": [3.2, 5.0, 6.3], "spread": [2.9, 2.5, 2.3]}}}, "fastest_reaction_by_r²SCAN+rVV10_at_500_C": {"equation": "PH₂(tBu) → PH(tBu)* + H*", "doubts": ["Some of these results are doubtful; see the notes after them."], "sort": "scission of its P–H bond", "lengths_at_its_top_Å": {"P–H, parting": 1.76, "P–Si, forming": 2.26, "H–Si, forming": 1.82}, "barrier_eV": {"r²SCAN+rVV10": 0.53, "rev-vdW-DF2": 0.49, "optB88-vdW": 0.53, "HSE06-D3(BJ)": 0.66, "spread": "0.17 eV (32%)"}, "top_eV": {"r²SCAN+rVV10": -1.27, "rev-vdW-DF2": -1.11, "optB88-vdW": -1.16, "HSE06-D3(BJ)": -1.34, "spread": "0.23 eV (18%)"}, "reaction_energy_eV": {"r²SCAN+rVV10": -2.37, "rev-vdW-DF2": -1.96, "optB88-vdW": -2.12, "HSE06-D3(BJ)": -2.4, "spread": "0.44 eV (19%)"}, "vibrations": "calculated", "log10_prefactor_per_second_at_500_C": 13.0, "notes_on_the_results": {"doubts": ["By r²SCAN+rVV10 at 500 °C its product mostly falls back, so its rate rests on the assumed further step, and would be higher if that is quicker.", "Its reaction energy is that of a lower form of the product, to which no way was calculated."]}}, "other_reactions": [{"equation": "PH₂(tBu) → PH₂* + tBu*", "doubts": ["Some of these results are doubtful; see the notes after them."], "r²SCAN+rVV10": {"top_eV": -0.23, "reaction_energy_eV": -2.92}, "notes_on_the_results": {"doubts": ["Its saddle is that of one stage of the reaction, and wasn't joined to the reactants and the product, so a higher one may lie on the way."]}}]}, "dried SiO₂": {"cell": "1.45 nm², 95 atoms before the gas, 1×1 k-points and 540 eV", "whole_molecule": {"held_by": "1 bond between its P and the face's Si", "shortest_distances_Å": {"its P to the face's Si": 2.32}, "bader_charge_of_the_bound_molecule_e": 0.13, "binding_energy_eV": {"rev-vdW-DF2": -1.18, "optB88-vdW": -1.36, "HSE06-D3(BJ)": -1.37, "ωB97M-V": -1.2}, "vibrations": "calculated", "desorption": {"log10_prefactor_per_second_at_500_C": 17.0, "log10_rate_constant_per_second": {"rev-vdW-DF2": [9.6, 10.6, 11.3], "optB88-vdW": [8.3, 10.3], "HSE06-D3(BJ)": [8.2, 9.3, 10.2], "ωB97M-V": [10.4, 11.2]}}}, "fastest_reaction_by_r²SCAN+rVV10_at_500_C": {"equation": "PH₂(tBu) → C₄H₁₀P* + H*, by P–H scission, with the H going to the face's O, opening one of the face's Si–O bonds", "doubts": ["Some of these results are doubtful; see the notes after them."], "sort": "loss of a proton from its P–H to the face's O", "lengths_at_its_top_Å": {"P–H, parting": 1.46, "O–Si, parting": 2.84, "H–O, forming": 1.6, "P–Si, forming": 2.25}, "bader_charge_of_the_gas's_atoms_at_its_end_e": 0.09, "barrier_eV": {"r²SCAN+rVV10": 0.98, "rev-vdW-DF2": 0.91, "optB88-vdW": 0.9, "HSE06-D3(BJ)": 0.98, "ωB97M-V": 1.1, "spread": "0.20 eV (20%)"}, "top_eV": {"r²SCAN+rVV10": -0.3, "rev-vdW-DF2": -0.27, "optB88-vdW": -0.45, "HSE06-D3(BJ)": -0.39, "ωB97M-V": -0.1, "spread": "0.35 eV (117%)"}, "reaction_energy_eV": {"r²SCAN+rVV10": -1.36, "optB88-vdW": -1.46, "HSE06-D3(BJ)": -1.55, "ωB97M-V": -1.33}, "vibrations": "calculated", "log10_prefactor_per_second_at_500_C": 13.1, "notes_on_the_results": {"doubts": ["By r²SCAN+rVV10 at 500 °C its product mostly falls back, so its rate rests on the assumed further step, and would be higher if that is quicker."]}}, "other_reactions": [{"equation": "PH₂(tBu) → PH(tBu)* + H*, opening one of the face's Si–O bonds", "r²SCAN+rVV10": {"top_eV": 0.0, "reaction_energy_eV": -0.81}, "notes_on_the_results": {"doubts": ["At 500 °C its product mostly falls back."]}}, {"equation": "PH₂(tBu) → PH₂* + tBu*, opening one of the face's Si–O bonds", "doubts": ["Some of these results are doubtful; see the notes after them."], "r²SCAN+rVV10": {"top_eV": 0.66, "reaction_energy_eV": -0.79}, "notes_on_the_results": {"doubts": ["At 500 °C its product mostly falls back.", "Its reaction energy is that of a lower form of the product, to which no way was calculated."]}}]}}, "comparison": {"about": "These are calculated steps on ideal slabs, and no forecast of whether or where a film grows, even where the methods agree. A rule that we built on such steps called 22 of 50 published cases of selective deposition rightly (44%), where always saying “no selectivity” gets 25. What follows comes from the same states as the rates above. The precursor's uptake is how often an empty site gains it for at least a second. Where the bound molecule stays that long, every collision is assumed to count, less any that a calculated saddle before that state turns back. Otherwise it's the collisions times the chance of its likeliest reaction that leaves its central atom there. It has a range where a product can fall back or carry that atom off, or where the whole molecule, if it ignored its neighbours, would fill most sites but leaves within a second, as the further step that uses that state up takes a second or no time. Where r²SCAN+rVV10 has a by-product leave within that second, its calculated exit is the further step, and gives no range.", "log10_of_the_precursor's_uptake_on_bare Si_over_that_on_dried SiO₂": {"r²SCAN+rVV10": ["2.3 to 7.8", "0.5 to 9.4", "-0.3 to 10.3"], "rev-vdW-DF2": ["-0.3 to 9.0", "-0.7 to 10.0", "-0.6 to 10.8"], "optB88-vdW": ["-0.6 to 7.6", "-1.4 to 8.8", "-1.2 to 9.7"], "HSE06-D3(BJ)": ["1.8 to 6.6", "0.1 to 8.2", "-1.0 to 9.2"], "spread": [2.9, 1.9, 1.6]}, "at_500_C": "By r²SCAN+rVV10, on bare Si the precursor is taken up by reacting (PH₂(tBu) → PH(tBu)* + H*), at about 10^2 s⁻¹, or at about 10^4 s⁻¹ if that product, which can fall back, is used up at once. On bare Si that reaction may have an easier way than the one that is given, so the rate may be too low. On dried SiO₂ the precursor is taken up by reacting (PH₂(tBu) → C₄H₁₀P* + H*, by P–H scission, with the H going to the face's O, opening one of the face's Si–O bonds), at about 10^-5 s⁻¹, or at about 10^1 s⁻¹ if that product, which can fall back, is used up at once. Its calculated uptake is left undecided between the two by all 4 methods."}, "run_times": {"about": "Measured hours of all the calculations that this pair draws on, most of which other records share. A card is a GPU.", "programs": ["dft", "PET-MAD-S 1.6.0", "simple-dftd3 1.7"], "r²SCAN+rVV10": {"core_hours": 157.06}, "rev-vdW-DF2": {"core_hours": 9.25}, "optB88-vdW": {"core_hours": 5.68}, "HSE06-D3(BJ)": {"core_hours": 33.18}, "ωB97M-V": {"core_hours": 38.26}, "searches, and other runs": {"core_hours": 179.38, "card_hours": 0.18}}}